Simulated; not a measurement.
{"formula": "Ta4ZnB", "space_group": "P4/mcc", "property": "electric field gradients and quadrupole couplings", "method": {"name": "r²SCAN", "program": "dft", "known_error": "In our tests on 74 crystals, 83 quadrupole couplings of various elements lay typically 10% from the measured ones, and within 25% four times in five, though small ones can be far off."}, "notes": ["The gradients are for atoms at rest. Vzz is the tensor's principal value of largest size. A coupling is the size of eQVzz/h, for the isotope's tabulated quadrupole moment Q (Stone, IAEA, INDC(NDS)-0833, 2021).", "Spin–orbit coupling is left out, which can move the gradients at and beside Ta. In our tests it moved some heavy elements' by next to nothing, and Bi's in Bi₂Se₃ by over half."], "caution": "Some of these results are doubtful; see the notes after them.", "structure": {"cell": {"a": 6.029, "c": 4.967}, "sites": [["Ta", "8m", 0.1816, 0.3613, 0], ["Zn", "2a", 0, 0, 0.25], ["B", "2c", 0.5, 0.5, 0.25]], "relaxed_in": "r²SCAN", "starting_structure": "a calculated one from the Alexandria database"}, "values": {"sites": {"Ta": {"Vzz_1e21_V_per_m2": -8.29, "asymmetry": 0.69, "isotope": "181Ta", "quadrupole_coupling_size_MHz": 635, "highest_NQR_line_MHz": 129}, "Zn": {"Vzz_1e21_V_per_m2": 1.29, "asymmetry": 0.0, "isotope": "67Zn", "quadrupole_coupling_size_MHz": 3.81, "highest_NQR_line_MHz": 1.14}, "B": {"Vzz_1e21_V_per_m2": 1.17, "asymmetry": 0.0, "Vzz_axis": "along c (towards a neighbouring B)", "isotope": "11B", "quadrupole_coupling_size_MHz": 1.15, "highest_NQR_line_MHz": 0.575}}}, "ground_state": {"method": "r²SCAN", "program": "dft", "energy_above_hull_meV_per_atom": 10, "magnetic_order": "none"}, "notes_on_the_results": {"notes": ["By Löwdin's projections, B's p orbital along the axis of Vzz holds 0.76 electrons, and the two across it 1.00 each on average. These counts move charge from anions to cations, so they compare only between sites with like neighbours, and to about 0.03 electron. In our tests such counts followed large changes of a gradient, but not always those of about 10%.", "At Ta and Zn, a coarser mesh of k-points may change the gradient by up to a quarter, or by 0.04 × 10²¹ V/m² where it is small."]}, "run_times": {"this_property": ["r²SCAN single point with electric field gradients (12 atoms, 1,024 k-points): 9 s on 16 vCPUs (AMD EPYC).", "r²SCAN single point with electric field gradients (12 atoms, 448 k-points): 17 s on 4 vCPUs (AMD EPYC).", "r²SCAN single point (12 atoms, 448 k-points): 29 s on 4 vCPUs (AMD EPYC).", "Together these used 5.5 vCPU-minutes."]}}